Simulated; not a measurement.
{"formula": "MnFeGa12", "space_group": "Pm", "property": "magnetic ground state among collinear orders", "method": {"name": "r²SCAN", "program": "dft", "known_error": "On metals of V to Ni other than oxides and halides in our tests, it told rightly whether a magnet has a net moment or is an antiferromagnet in 82 of 96, made strong magnets' net moments 14% too large on average, and gave moments to 13 of 22 that have no magnetic order. Its competing phases and elements may have used any of our builds. Put on one zero, their energies agreed within 0.13 meV per atom in nine of ten, but about one magnetic run in fifty ended in another state."}, "notes": ["The moments are spins alone, and a site's is that within a sphere whose radius is about 0.4 of its atom's shortest bond.", "A label such as Ga8 counts that element's sites, in the structure's order.", "r²SCAN puts the magnetic metals Cr, Fe and Co too low in energy beside many of their compounds, so one that has been made can seem unstable, most of all where that element is among its competing phases.", "Plain r²SCAN's moments in the antiferromagnetic metals that we tested were about right where the measured ones are large, but 1 to 2 μB too high where those are about 2 μB or less. Plain r²SCAN also gives moments, small or large, to many metals that have no magnetic order."], "caution": "Some of these results are doubtful; see the notes after them.", "structure": {"cell": {"a": 4.877, "b": 8.389, "c": 6.044, "beta": 105.34}, "sites": [["Mn", "1a", 0, 0, 0], ["Fe", "1b", 0.0699, 0.5, 0.2251], ["Ga", "1a", 0.2716, 0, 0.4276], ["Ga", "1a", 0.5035, 0, 0.0058], ["Ga", "1b", 0.5647, 0.5, 0.2219], ["Ga", "1b", 0.7796, 0.5, 0.8183], ["Ga", "2c", 0.1966, 0.2806, 0.9718], ["Ga", "2c", 0.3113, 0.3421, 0.5793], ["Ga", "2c", 0.7592, 0.1602, 0.6393], ["Ga", "2c", 0.869, 0.226, 0.251]], "relaxed_in": "r²SCAN", "starting_structure": "a guess, made by putting other elements into another crystal's structure, and relaxing or resizing it with learned potentials"}, "values": {"magnetic_order": "antiferromagnetic", "kind_of_order_is_decided_in_this_method": true, "net_moment_μB_per_formula_unit": 0.0, "site_moments_μB": {"Mn": [2.74, -2.74], "Fe": [1.79, -1.79], "Ga8": [0.04, -0.04]}, "list_of_orders": [{"order": "the ground state's order (spins opposed in none of the Fe–Mn pairs at 4.40 Å, all of the Mn–Mn pairs at 4.88 Å and none at 6.04 Å)", "energy_meV_per_magnetic_atom": -49}, {"order": "Fe opposed to Mn (spins opposed in all of the Fe–Mn pairs at 4.40 Å, none of the Mn–Mn pairs at 4.88 Å and none at 6.04 Å)", "energy_meV_per_magnetic_atom": -16.3}, {"order": "spins opposed in all of the Fe–Mn pairs at 4.40 Å, none of the Mn–Mn pairs at 4.88 Å and all at 6.04 Å", "energy_meV_per_magnetic_atom": -11.3}, {"order": "parallel spins", "energy_meV_per_magnetic_atom": 0}]}, "ground_state": {"method": "r²SCAN", "program": "dft", "energy_above_hull_meV_per_atom": 96}, "notes_on_the_results": {"notes": ["By their coarse meshes of k-points, the list's energies can be several meV off.", "The crystal's relaxation began in space group Amm2 with 14 atoms in the primitive cell, and didn't keep that symmetry.", "Spins are parallel out to 4.40 Å, and opposed in all of the Fe–Fe pairs at 4.88 Å and in all of the Mn–Mn pairs at 4.88 Å. The spins form alternating (100) layers, 4.7 Å apart.", "This is the lowest state found from 33 collinear starts. The list's distances and energies, per Mn or Fe atom, are from rougher runs with fewer k-points, on one structure close to the final one. With the two compared states relaxed and with the full k-points, this state lies 37 meV per Mn or Fe atom below parallel spins. The list leaves out further states.", "Parallel spins end 296 meV per Mn or Fe atom lower from a later start than from their first one, which may come from another structure, other moments or another filling of the orbitals."]}}